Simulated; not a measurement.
{"formula": "Be2SiO4", "space_group": "R-3", "property": "Seebeck coefficient against doping and temperature", "of": {"carriers": "holes"}, "method": {"name": "Boltzmann equation at a constant relaxation time, on HSE06's bands with spin–orbit coupling, as our own script fitted them to its levels and r²SCAN's", "program": "The DFT code and BoltzTraP2 26.3.1", "known_error": "In our only tests with gaps over 1 eV in r²SCAN, on three oxides and TiCoSb, whose gaps reach 2.2 eV, it fell short of all 14 measured coefficients, typically by a third."}, "notes": ["BoltzTraP2 interpolated the bands from 164 k-points that symmetry leaves distinct, and misses further points near the edges by about 1 meV.", "Each mass is that of one parabolic band with as many holes and the same conductivity or Seebeck coefficient.", "The values without an axis are for grains of all orientations side by side.", "While one sign of carrier conducts, the coefficient depends on how the relaxation time changes with energy, and not on its length. The second set of values has scattering in proportion to the density of states, which in doped crystals missed measurements by more, nearly always falling short, and sometimes had the wrong sign.", "Doping only moves the Fermi level in the static crystal's bands, which is crude at 10²¹ per cm³. Phonon drag and polarons are left out, and whether the crystal can be so doped or so heated isn't calculated.", "The remaining notes are on the crystal's structure and ground state.", "The gap in r²SCAN is typically 20 to 30% too narrow, by our tests."], "caution": "Some of these results are doubtful; see the notes after them.", "values": {"net_doping_per_cm3": [1e+18, 1e+19, 1e+20, 1e+21], "seebeck_coefficient_microvolt_per_K": {"300 K": [695, 497, 305, 144], "600 K": [791, 593, 395, 204], "900 K": [828, 630, 431, 234]}, "seebeck_coefficient_with_scattering_by_density_of_states_microvolt_per_K": {"300 K": [601, 404, 215, 93], "600 K": [736, 538, 343, 172], "900 K": [800, 602, 405, 218]}, "seebeck_coefficient_by_axis_microvolt_per_K": {"a": {"300 K": [676, 478, 285, 117], "600 K": [761, 563, 365, 174], "900 K": [800, 602, 403, 207]}, "c": {"300 K": [753, 556, 366, 198], "600 K": [839, 641, 442, 243], "900 K": [860, 662, 463, 262]}}, "conductivity_over_relaxation_time_1e18_per_ohm_m_s": {"300 K": [0.0088, 0.088, 0.85, 7.3], "600 K": [0.007, 0.07, 0.69, 6.5], "900 K": [0.0062, 0.062, 0.62, 6.0]}, "conductivity_over_relaxation_time_by_axis_1e18_per_ohm_m_s": {"a": {"300 K": [0.01, 0.099, 0.95, 7.3], "600 K": [0.0064, 0.064, 0.63, 5.5], "900 K": [0.005, 0.05, 0.49, 4.5]}, "c": {"300 K": [0.0064, 0.064, 0.64, 7.2], "600 K": [0.008, 0.081, 0.81, 8.6], "900 K": [0.0086, 0.086, 0.87, 8.8]}}, "fermi_level_below_the_valence_band_top_eV": {"300 K": [-0.14, -0.08, -0.02, 0.06], "600 K": [-0.35, -0.23, -0.11, 0.02], "900 K": [-0.57, -0.4, -0.22, -0.02]}, "conductivity_mass_in_electron_masses": {"300 K": [3.2, 3.2, 3.3, 3.9], "600 K": [4.0, 4.0, 4.1, 4.3], "900 K": [4.5, 4.5, 4.6, 4.7]}, "seebeck_mass_in_electron_masses": {"300 K": [4.8, 4.8, 4.9, 5.7], "600 K": [5.0, 5.0, 5.0, 5.0], "900 K": [4.4, 4.4, 4.4, 4.3]}, "highest_power_factor_over_relaxation_time_1e10_W_per_m_K2_s": {"300 K": 15, "600 K": 27, "900 K": 33}, "doping_at_that_power_factor_per_cm3": {"300 K": 1e+21, "600 K": 1e+21, "900 K": 1e+21}, "seebeck_coefficient_at_that_power_factor_microvolt_per_K": {"300 K": 144, "600 K": 204, "900 K": 234}, "gap_of_these_bands_eV": 7.89}, "structure": {"cell": {"a": 12.465, "c": 8.241}, "sites": [["Be", "18f", 0.0156, 0.21, 0.4156], ["Be", "18f", 0.0174, 0.2117, 0.0844], ["Si", "18f", 0.0159, 0.2115, 0.7499], ["O", "18f", 0, 0.6671, 0.5834], ["O", "18f", 0.0868, 0.2089, 0.5847], ["O", "18f", 0.0881, 0.2095, 0.2498], ["O", "18f", 0.0877, 0.2098, 0.9152]], "relaxed_in": "r²SCAN", "starting_structure": "a measured one from the Crystallography Open Database"}, "ground_state": {"method": "r²SCAN", "program": "dft", "energy_above_hull_meV_per_atom": 0, "magnetic_order": "none"}, "notes_on_the_results": {"notes": ["The bands are r²SCAN's, corrected by a fit to HSE06's own levels at 36 k-points. Near the edges the fit misses a point that is left out of it by about 1 meV, on average.", "The bands have a gap of 7.89 eV, against a gap of 6.70 eV in r²SCAN with spin–orbit coupling.", "Within 0.3 eV of their top, the valence bands have maxima at a point near k = (0, 0, 0.4) (2 valleys), at a point near the zone-boundary point k = (1, 0, 0) (2 valleys, 0.12 eV lower) and at a point near k = (0.98, 0, 0.13) (2 valleys, 0.19 eV lower). Here k is in the reciprocal axes of the conventional cell. Valleys with a barrier of under 15 meV between them count as one.", "The highest power factor is sought among the dopings of 10¹⁷ to 10²¹ per cm³ that give the coefficient the carriers' own sign, and leave the Fermi level within 0.5 eV of the gap. At 300, 600 and 900 K it is still rising at one of those limits."]}, "run_times": {"this_property": ["r²SCAN+SOC single point with band energies, 5 runs (42 atoms, 3×3×3 k-mesh): from 27 s (bands at 6 k-points) to 83 s (bands at 27 k-points) on 16 vCPUs, summing to 4.1 min.", "Gaussian-process model of a hybrid's correction to the bands, 3 runs: 2 to 3 s each on 4 vCPUs (AMD EPYC), summing to 7 s.", "HSE06+SOC single point with band energies, 5 runs (42 atoms, 3×3×3 k-mesh, bands at 6 k-points, light settings): 2.8 to 7.4 min each on 32 vCPUs (Intel Xeon), summing to 21 min.", "BoltzTraP2, band interpolation and Boltzmann transport (42 atoms, 17 bands, 164 irreducible k-points): 6 s on 4 vCPUs (AMD EPYC).", "BoltzTraP2, band interpolation and search for valleys (42 atoms, 17 bands, 164 irreducible k-points): 3 s on 4 vCPUs (AMD EPYC).", "Together these used 12 vCPU-hours."]}}